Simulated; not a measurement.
{"formula": "SrCoN3", "space_group": "C2/m", "property": "infrared spectrum", "method": {"name": "r²SCAN, from the harmonic vibrations at Γ and the Born charges, with those charges from Berry phases, and with the electronic permittivity in HSE06", "program": "dft", "known_error": "In our tests of r²SCAN on 200 measured infrared and Raman lines of 41 crystals, half of the frequencies were within 1.6% and nine in ten within 7%, soft ones worst, but no intensity was compared with a measurement; none of those tests was on a magnet."}, "notes": ["In our tests HSE06's electronic permittivity was 5% below the measured one in MnO, and 7 to 25% below PBEsol+U's in four oxides.", "By symmetry, the optical modes are 10Ag + 5Bg, seen in Raman spectra alone; and 4Au + 8Bu, seen in infrared spectra alone.", "Only a few kinds of bond are examined in naming a mode's motion, so it may also stretch others.", "The magnetic order has less symmetry than the atoms, and the modes are averaged over its domains, so any splitting that it causes is left out.", "The lines are at their harmonic, transverse frequencies. Stability away from Γ wasn't calculated. Intensities are areas, averaged over directions and for a mole of the formula as it's written. A relative one has the largest as 100, and is null where symmetry forbids the line. Brackets give the direction of the field that is absorbed. Only the main shares of the kinetic energy are given.", "The remaining notes are on the crystal's structure and ground state.", "r²SCAN can choose the wrong magnetic order, or give one to a crystal that really has none."], "caution": "The crystal's structure or ground state is in some doubt; see the notes after the results.", "structure": {"cell": {"a": 11.33, "b": 4.002, "c": 7.525, "beta": 103.29}, "sites": [["Sr", "4i", 0.1776, 0, 0.2886], ["Co", "4i", 0.4613, 0, 0.3533], ["N", "4i", 0.3534, 0, 0.971], ["N", "4i", 0.3786, 0, 0.5331], ["N", "4i", 0.3968, 0, 0.127]], "relaxed_in": "r²SCAN", "starting_structure": "a calculated one from the Alexandria database"}, "values": {"infrared_active_lines": 12, "strongest_line_cm-1": 1815, "its_intensity_km_per_mol": 8345, "total_intensity_km_per_mol": 9283, "highest_polar_longitudinal_frequency_cm-1": 1953, "lines": [{"frequency_cm-1": 86, "symmetry": "Bg", "relative_intensity": null, "raman_active": true, "kinetic_energy": "Co 77%, N 22%"}, {"frequency_cm-1": 101, "symmetry": "Bg", "relative_intensity": null, "raman_active": true, "kinetic_energy": "Sr 83%, N 17%"}, {"frequency_cm-1": 113, "symmetry": "Ag", "relative_intensity": null, "raman_active": true, "kinetic_energy": "Sr 97%"}, {"frequency_cm-1": 119, "symmetry": "Bu (⊥ b)", "relative_intensity": 0, "raman_active": false, "kinetic_energy": "N 84%, Sr 15%", "motion": "shifts N₂ groups"}, {"frequency_cm-1": 131, "symmetry": "Au (∥ b)", "relative_intensity": 0, "raman_active": false, "kinetic_energy": "N 52%, Co 42%"}, {"frequency_cm-1": 144, "symmetry": "Au (∥ b)", "relative_intensity": 1, "raman_active": false, "kinetic_energy": "Sr 45%, N 41%"}, {"frequency_cm-1": 145, "symmetry": "Bu (⊥ b)", "relative_intensity": 2, "raman_active": false, "kinetic_energy": "Sr 53%, Co 31%, N 16%"}, {"frequency_cm-1": 145, "symmetry": "Ag", "relative_intensity": null, "raman_active": true, "kinetic_energy": "Sr 96%"}, {"frequency_cm-1": 173, "symmetry": "Ag", "relative_intensity": null, "raman_active": true, "kinetic_energy": "N 58%, Co 39%"}, {"frequency_cm-1": 178, "symmetry": "Bg", "relative_intensity": null, "raman_active": true, "kinetic_energy": "N 79%", "motion": "shifts N₂ groups"}, {"frequency_cm-1": 191, "symmetry": "Bu (⊥ b)", "relative_intensity": 1, "raman_active": false, "kinetic_energy": "Co 46%, Sr 38%, N 15%"}, {"frequency_cm-1": 210, "symmetry": "Ag", "relative_intensity": null, "raman_active": true, "kinetic_energy": "N 63%, Co 34%"}, {"frequency_cm-1": 283, "symmetry": "Bg", "relative_intensity": null, "raman_active": true, "kinetic_energy": "N 96%"}, {"frequency_cm-1": 320, "symmetry": "Ag", "relative_intensity": null, "raman_active": true, "kinetic_energy": "N 52%, Co 48%"}, {"frequency_cm-1": 376, "symmetry": "Au (∥ b)", "relative_intensity": 2, "raman_active": false, "kinetic_energy": "N 93%"}, {"frequency_cm-1": 392, "symmetry": "Ag", "relative_intensity": null, "raman_active": true, "kinetic_energy": "N 86%", "motion": "turns N₂ groups"}, {"frequency_cm-1": 451, "symmetry": "Au (∥ b)", "relative_intensity": 0, "raman_active": false, "kinetic_energy": "N 92%", "motion": "turns N₂ groups"}, {"frequency_cm-1": 470, "symmetry": "Bg", "relative_intensity": null, "raman_active": true, "kinetic_energy": "N 86%", "motion": "turns N₂ groups"}, {"frequency_cm-1": 493, "symmetry": "Bu (⊥ b)", "relative_intensity": 2, "raman_active": false, "kinetic_energy": "N 99%", "motion": "turns N₂ groups"}, {"frequency_cm-1": 508, "symmetry": "Bu (⊥ b)", "relative_intensity": 0, "raman_active": false, "kinetic_energy": "N 99%", "motion": "stretches Co–N"}, {"frequency_cm-1": 545, "symmetry": "Ag", "relative_intensity": null, "raman_active": true, "kinetic_energy": "N 87%", "motion": "stretches Co–N"}, {"frequency_cm-1": 626, "symmetry": "Ag", "relative_intensity": null, "raman_active": true, "kinetic_energy": "N 62%, Co 38%"}, {"frequency_cm-1": 628, "symmetry": "Bu (⊥ b)", "relative_intensity": 0, "raman_active": false, "kinetic_energy": "N 63%, Co 36%", "motion": "shifts N₂ groups"}, {"frequency_cm-1": 732, "symmetry": "Bu (⊥ b)", "relative_intensity": 2, "raman_active": false, "kinetic_energy": "N 79%, Co 21%", "motion": "stretches Co–N"}, {"frequency_cm-1": 737, "symmetry": "Ag", "relative_intensity": null, "raman_active": true, "kinetic_energy": "N 90%", "motion": "stretches Co–N"}, {"frequency_cm-1": 1815, "symmetry": "Bu (⊥ b)", "relative_intensity": 100, "raman_active": false, "kinetic_energy": "N 100%", "motion": "stretches N–N"}, {"frequency_cm-1": 1935, "symmetry": "Ag", "relative_intensity": null, "raman_active": true, "kinetic_energy": "N 100%", "motion": "stretches N–N"}]}, "ground_state": {"method": "r²SCAN", "program": "dft", "energy_above_hull_meV_per_atom": 0, "magnetic_order": "antiferromagnetic"}, "notes_on_the_results": {"notes": ["The Born charges, as means over directions and each element's atoms, are 2.65 for Sr, −0.76 for Co and −0.63 for N. A line's dipole needn't follow from the mean Born charges, since their principal values run from −1.51 to −0.34 for Co and from −7.82 to 7.70 for N.", "The remaining notes are on the crystal's structure and ground state.", "Without a U, the gap in r²SCAN of a compound with moments on an open d shell can be several times too narrow."]}, "run_times": {"this_property": ["r²SCAN finite-difference Γ-point phonons with their ground state (20 atoms, 140 k-points, spin-polarised): 36 min on 16 vCPUs (Intel Xeon).", "r²SCAN single point with Berry-phase polarisation, 31 runs (20 atoms, 150 k-points, spin-polarised): 33 s to 2.4 min each on 16 vCPUs, summing to 49 min.", "HSE06 single point (20 atoms, 32 k-points, spin-polarised): 38 s on 16 vCPUs (AMD EPYC).", "HSE06 DFPT permittivity and Born charges with their ground state (20 atoms, 32 k-points, further k-points of its own for the field's response, spin-polarised): 25 min on 32 vCPUs (Intel Xeon).", "Together these used 36 vCPU-hours."]}}